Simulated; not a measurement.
{"formula": "KFeInH6", "space_group": "P312", "property": "refractive index and optical absorption", "method": {"name": "r²SCAN by independent particles, moved to HSE06's gap, without excitons, local fields, phonons or spin–orbit coupling", "program": "dft"}, "notes": ["The onsets share the error of HSE06's gap. In our tests on eight compounds of Cr, Fe, Co or Ni without moments, HSE06's gap was always wider than the measured one, by 0.5 to 2.3 eV, about as much as it lay above plain r²SCAN's.", "Coordinates of k are in the reciprocal axes of the conventional cell.", "The remaining notes are on the crystal's structure and ground state.", "The gap in r²SCAN is typically 20 to 30% too narrow, by our tests.", "r²SCAN puts the magnetic metals Cr, Fe and Co too low in energy beside many of their compounds, so this crystal's energy above the hull may be too high."], "caution": "Some of these results are doubtful; see the notes after them.", "structure": {"cell": {"a": 4.558, "c": 5.898}, "sites": [["K", "1a", 0, 0, 0], ["Fe", "1d", "1/3", "2/3", 0.5], ["In", "1f", "2/3", "1/3", 0.5], ["H", "6l", 0.0866, 0.3883, 0.3292]], "relaxed_in": "r²SCAN", "starting_structure": "a guess, made by putting other elements into a known structure and scaling its cell"}, "values": {"refractive_index_at_long_wavelengths": 1.96, "electronic_permittivity": 3.84, "refractive_index_at_589_nm": 2.03, "refractive_index_at_589_nm_by_polarisation": {"across c": 2.12, "along c": 1.82}, "birefringence_at_long_wavelengths": 0.247, "birefringence_at_589_nm": 0.297, "abbe_number": 18, "onset_of_direct_absorption_at_1_per_μm_eV": 3.23, "onset_above_band_gap_eV": 0.01, "onset_of_direct_absorption_at_10_per_μm_eV": 4.81, "direct_absorption_at_589_nm_per_μm": 0, "efficiency_of_an_ideal_solar_cell_0.5_μm_thick_by_direct_absorption_percent": 2.6}, "ground_state": {"method": "r²SCAN", "program": "dft", "energy_above_hull_meV_per_atom": 30, "magnetic_order": "none"}, "notes_on_the_results": {"notes": ["The shift to HSE06's gap, of 1.53 eV, is probably set by d or f levels. It would then be false for the other transitions, and this spectrum far from the real one.", "Every transition is moved up by 1.53 eV, which makes the least direct gap 3.22 eV, as in HSE06. That is also its band gap.", "The transition across r²SCAN's least direct gap, at a point near k = (0.33, 0.33, 0.45), is weak: its Kane energy 2|p|²/m is 0.18 eV, as a mean over polarisations (0.27 across c and 0.00 along c). The first transition at that point whose mean Kane energy is 1 eV or more lies 2.91 eV higher.", "Some polarisation reaches 1 per μm at 3.22 eV, and at 3.69 eV all of them do, a spread of 0.46 eV. By axis, it is first reached at 3.22 eV across c and 3.69 eV along c.", "Up to 10 eV, the mean ε₂, smoothed by 0.1 eV, has 5 peaks, of which the lowest in energy and the most prominent are 0.91 at 3.9 eV, 3.1 at 5.5 eV, 5.8 at 6.6 eV and 5.4 at 9.6 eV.", "If this gap lies between the filled and the empty d levels of Fe, HSE06 may overstate it, since in pyrite it sets such levels over 1 eV farther apart than GW does (Zhang and Jiang, 2021, Front. Chem. 9, 747972). The onsets would then be too high, and the index too low."], "on_the_method": {"known_error": "In our test on pyrite, in which so large a shift was set by d levels, this method put the edge of absorption over 1 eV too high."}}, "run_times": {"this_property": ["HSE06 single point with band energies (9 atoms, 81 k-points, bands at 5 k-points): 16 s on 16 vCPUs (Intel Xeon).", "r²SCAN single point with independent-particle optics (9 atoms, 180 k-points, 52 bands, k·p interpolation between the k-points): 26 s on 4 vCPUs (Intel Xeon).", "r²SCAN single point with independent-particle optics (9 atoms, 180 k-points, 1 k-point for the optics, 18 empty bands): 12 s on 4 vCPUs (Intel Xeon).", "Together these used 6.8 vCPU-minutes."]}}